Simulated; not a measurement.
{"formula": "Cu2B2SeS3", "space_group": "C2", "property": "dielectric response", "method": {"name": "r²SCAN perturbation theory, at 0 K", "program": "dft"}, "notes": ["Our six compounds of Cu had electronic permittivities 15 to 38% too high.", "The indices and the reflectance, at normal incidence, hold well below the gap and above the vibrations, and the polarisability is by Clausius and Mossotti's relation. A single permittivity is a mean over directions, and the single index and the reflectance follow from the mean electronic permittivity. The principal indices are listed lowest first, and the birefringence is their spread.", "Tensors have x along a and y in the plane of a and b, and a Born tensor is that of the atom at its site's listed position, with a row for each direction of the field. An element's sites are numbered in the structure's order.", "The listed frequencies are harmonic, at Γ and transverse, with each degenerate set given once. Stability away from Γ wasn't calculated.", "The static permittivity is for a cell that keeps its shape, so it leaves out any part from a piezoelectric strain.", "The remaining notes are on the crystal's structure and ground state.", "r²SCAN puts Cu's and Ag's filled d levels too high, so such a compound's gap is typically 0.6 to 1.1 eV too narrow, and can close."], "caution": "Some of these results are doubtful; see the notes after them.", "values": {"static_permittivity": 9.32, "electronic_permittivity": 8.08, "ionic_permittivity": 1.25, "refractive_index": 2.84, "principal_refractive_indices": [2.802, 2.837, 2.887], "birefringence": 0.085, "reflectance_below_the_gap": 0.23, "electronic_polarisability_Å3_per_formula_unit": 19.7, "static_permittivity_tensor": [[9.26, 0, 0.1], [0, 9.22, 0], [0.1, 0, 9.49]], "electronic_permittivity_tensor": [[7.85, 0, -0.04], [0, 8.05, 0], [-0.04, 0, 8.33]], "born_charges_e": [{"site": "Cu", "mean": 0.56, "tensor": [[0.52, -0.19, -0.11], [-0.05, 0.66, -0.15], [-0.09, 0.12, 0.5]]}, {"site": "B", "mean": 1.84, "tensor": [[1.93, -0.01, 0.12], [-0.02, 1.73, -0.11], [0.09, -0.01, 1.87]]}, {"site": "Se", "mean": -1.01, "tensor": [[-0.65, 0, -0.13], [0, -0.78, 0], [-0.18, 0, -1.6]]}, {"site": "S1", "mean": -1.25, "tensor": [[-1.88, 0, 0.38], [0, -0.97, 0], [0.37, 0, -0.89]]}, {"site": "S2", "mean": -1.28, "tensor": [[-1.19, -0.51, -0.13], [-0.53, -1.52, -0.32], [-0.09, -0.25, -1.12]]}], "infrared_active_frequencies_cm-1": [90, 102, 124, 154, 187, 189, 238, 265, 294, 309, 335, 350, 352, 381, 399, 533, 559, 564, 608, 636, 643], "permittivity_that_each_adds": [0.02, 0.01, 0.01, 0.01, 0.07, 0.08, 0.01, 0.02, 0.0, 0.0, 0.01, 0.03, 0.0, 0.0, 0.01, 0.36, 0.05, 0.13, 0.04, 0.18, 0.22], "other_optical_frequencies_cm-1": [], "highest_polar_longitudinal_frequency_cm-1": 669}, "structure": {"cell": {"a": 10.436, "b": 5.014, "c": 5.116, "beta": 118.37}, "sites": [["Cu", "4c", 0.1335, 0, 0.8728], ["B", "4c", 0.1283, 0.5226, 0.3879], ["Se", "2a", 0, 0.3104, 0], ["S", "2b", 0, 0.7168, 0.5], ["S", "4c", 0.2499, 0.7674, 0.3059]], "relaxed_in": "r²SCAN", "starting_structure": "a calculated one from the Open Quantum Materials Database"}, "ground_state": {"method": "r²SCAN", "program": "dft", "energy_above_hull_meV_per_atom": 21, "magnetic_order": "none"}, "notes_on_the_results": {"notes": ["The k-mesh may be coarse for the vibrations. It wasn't refined further, since a small error in their forces would change the static permittivity by under 4%.", "Of the 1.25 that the ions add to the mean permittivity, 0.36 comes from the vibration at 533 cm⁻¹ (kinetic energy 79% B and 18% S), 0.22 from that at 643 cm⁻¹ (85% B and 15% S) and 0.18 from that at 636 cm⁻¹ (87% B and 12% S). The polar vibrations' mean frequency, weighted by what each adds and taken over inverse squares, is 386 cm⁻¹. That leaves out those under 187 cm⁻¹, which together add only 0.04.", "The lowest optical vibration's kinetic energy is 76% Cu, 13% S and 10% Se, and the highest one's 85% B and 15% S."], "on_the_method": {"known_error": "In our tests against measurements, in r²SCAN, electronic permittivities over 5, in transition metals' compounds, were typically 16% too high (12 crystals), and static ones under 20 in those compounds were 13% off (10, mostly measured at room temperature)."}}, "run_times": {"this_property": ["r²SCAN DFPT Γ-point phonons, permittivity and Born charges with their ground state (8 atoms, 128 k-points, further k-points of its own for the field's response): 28 s on 16 vCPUs (AMD EPYC)."]}}